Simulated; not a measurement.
{"material": "amorphous Nb₀.₈Al₀.₂O₂.₃ on GaN", "family": "amorphous insulators on GaN and silicon carbide", "design": {"channel": "GaN", "host": "Nb", "guest": "Al", "share": 0.2, "nitrogen": 0}, "what": "one cell of amorphous Nb₀.₈Al₀.₂O₂.₃", "formula": "Al6Nb24O69", "method": "Quenched from the melt with the learned potential PET-MAD, which also gave the vibrations, and relaxed with its cell in r²SCAN (our DFT code). The gap with vibrations is from one snapshot, so its difference from the gap at rest is noisy. A gap is at Γ. It passes over one filled level for every 20 anions, and up to as many empty ones that are spread over fewer than ten atoms. Our DFT code is version 0.2.0, and VASP is version 6.6.1, in our patched build r10. PET-MAD gives forces in two ways, as the gradient of its energy and by a quicker direct prediction, which needn't agree with it. This cell was quenched with the gradient, and the glasses in the method's own check against measurements with the direct forces. The optical permittivity is from r²SCAN in VASP.", "check_against_measurements": {"summary": "Barriers for holes were compared with 18 photoemission values from three groups, mostly of simple oxides on GaN. A change of insulator within one group's values was 0.63 eV off, against 1.03 eV for predicting no change, but among the metal oxides alone it was hardly better than predicting no change. Barriers for electrons failed the same check (1.6 eV off, no better than no change), and oxynitrides, the interface's own dipole and the other properties are unchecked.", "properties": {"barrier for holes": {"bar": "missed, with an error in a change of 0.63 eV, where 0.5 was allowed and predicting no change gives 1.03", "least_change_taken_as_resolved": "0.65 eV"}}, "failed": {"barrier for electrons": "an error in a change of 1.63 eV, against a bar of 0.50 and 1.60 for predicting no change"}}, "known_limit": "Against 12 measured cases on GaN and SiC, ten of this method's conduction edges were within about 0.8 eV, as often high as low. MgO's was about 3 eV too low, and that of an oxide of Al and Ti 1.5 eV too high. So a change in the barrier for electrons between insulators was no better than predicting none.", "caveats": ["By our own rule, a cell is partly crystallised if its cations' strongest Bragg peak is over half a perfect crystal's. Glassy ones have 0.15 to 0.4 of it, and some lie between.", "The hybrid's gaps of these glasses can miss those of real films by about 2 eV either way. Silica's is 9.9 eV against a measured 8.9 (Afanas'ev and Stesmans, 2000), and MgO's barriers on GaN are 2.3 eV for holes and 0.1 for electrons, against a measured 1.2 and 2.8 (Supardan and colleagues, 2019)."], "quench_ps": 13.8, "partly_crystallised": false, "density_g_cm3": 3.72, "optical_permittivity_zz": 3.703, "gap_ev": {"r2scan": 3.233, "hse06": 4.28, "dielectric_dependent_pbe0": 5.233, "dielectric_dependent_pbe0_with_vibrations": 5.024}, "cations": {"Al": {"anions_around": 4.0, "median_bond_angstrom": 1.766}, "Nb": {"anions_around": 5.375, "median_bond_angstrom": 1.953}}, "largest_force_left_ev_angstrom": 0.37, "structure_from_learned_potential": {"lattice_angstrom": [[11.846, 0.0, 0.0], [0.0, 11.846, 0.0], [0.0, 0.0, 11.846]], "sites_fractional": [["O", 0.079, 0.0236, 0.6908], ["Nb", 0.2295, 0.3222, 0.923], ["O", 0.53, 0.8511, 0.479], ["O", 0.5073, 0.0877, 0.7747], ["Nb", 0.5318, 0.4197, 0.3304], ["O", 0.4538, 0.3814, 0.4758], ["O", 0.8102, 0.7472, 0.8542], ["Nb", 0.8339, 0.7381, 0.6727], ["O", 0.6299, 0.419, 0.0358], ["O", 0.9765, 0.4711, 0.7772], ["Nb", 0.7098, 0.1648, 0.4076], ["O", 0.3525, 0.1848, 0.5925], ["O", 0.287, 0.8399, 0.2963], ["O", 0.0891, 0.6927, 0.2534], ["O", 0.4017, 0.1071, 0.1666], ["Nb", 0.32, 0.7958, 0.9352], ["Nb", 0.3977, 0.9574, 0.2157], ["Nb", 0.5577, 0.9339, 0.8278], ["O", 0.5897, 0.7731, 0.874], ["Nb", 0.5422, 0.6391, 0.7697], ["O", 0.5584, 0.3111, 0.6742], ["O", 0.3693, 0.2836, 0.8364], ["O", 0.6752, 0.6894, 0.6881], ["Al", 0.1236, 0.9775, 0.5587], ["O", 0.2856, 0.2389, 0.3231], ["O", 0.8099, 0.3478, 0.1749], ["O", 0.2594, 0.9178, 0.5709], ["O", 0.6355, 0.3018, 0.3975], ["O", 0.7797, 0.3354, 0.7851], ["O", 0.9372, 0.5314, 0.3812], ["O", 0.0551, 0.3443, 0.9718], ["O", 0.5988, 0.5267, 0.8385], ["Al", 0.1663, 0.5766, 0.0063], ["O", 0.0903, 0.8979, 0.1358], ["O", 0.5934, 0.0772, 0.4982], ["O", 0.0147, 0.2954, 0.2086], ["O", 0.1542, 0.0953, 0.4711], ["O", 0.8861, 0.6184, 0.5986], ["O", 0.0103, 0.4158, 0.5695], ["O", 0.662, 0.9531, 0.9376], ["Nb", 0.9492, 0.9654, 0.0944], ["Nb", 0.726, 0.7847, 0.971], ["Al", 0.9003, 0.4965, 0.5124], ["O", 0.8811, 0.758, 0.3231], ["O", 0.1413, 0.6109, 0.7075], ["O", 0.2759, 0.2821, 0.0663], ["Nb", 0.6515, 0.9343, 0.5316], ["O", 0.2467, 0.4608, 0.5526], ["Nb", 0.3828, 0.8236, 0.5539], ["Nb", 0.717, 0.3243, 0.6431], ["O", 0.533, 0.9064, 0.212], ["O", 0.7621, 0.1947, 0.5776], ["O", 0.9036, 0.5535, 0.1628], ["O", 0.768, 0.436, 0.5513], ["O", 0.9547, 0.203, 0.8189], ["O", 0.3756, 0.0246, 0.3803], ["O", 0.3178, 0.8826, 0.0879], ["Nb", 0.8676, 0.2131, 0.2231], ["Al", 0.3514, 0.2437, 0.1866], ["O", 0.1204, 0.4985, 0.125], ["O", 0.3321, 0.6863, 0.5102], ["O", 0.3991, 0.6795, 0.8738], ["Al", 0.0841, 0.7103, 0.8048], ["O", 0.6509, 0.9373, 0.6892], ["O", 0.6531, 0.4976, 0.2567], ["O", 0.9757, 0.7815, 0.7301], ["O", 0.8674, 0.2077, 0.3833], ["Nb", 0.4423, 0.216, 0.7188], ["O", 0.9313, 0.9853, 0.2661], ["O", 0.833, 0.8656, 0.0723], ["O", 0.7068, 0.6539, 0.0556], ["O", 0.8613, 0.4353, 0.9914], ["O", 0.0625, 0.6401, 0.9303], ["O", 0.4669, 0.5583, 0.6444], ["Nb", 0.9227, 0.3627, 0.8626], ["O", 0.4488, 0.8129, 0.6915], ["Nb", 0.1924, 0.7869, 0.1863], ["O", 0.0231, 0.9019, 0.481], ["Nb", 0.3868, 0.5214, 0.5156], ["O", 0.1807, 0.1511, 0.8885], ["O", 0.9051, 0.1187, 0.0939], ["O", 0.2477, 0.4748, 0.9349], ["O", 0.4514, 0.5559, 0.3666], ["O", 0.2492, 0.6896, 0.0623], ["Nb", 0.2973, 0.1418, 0.4421], ["Nb", 0.9897, 0.4194, 0.1149], ["Nb", 0.0558, 0.0855, 0.8319], ["Nb", 0.8969, 0.8944, 0.3913], ["O", 0.8005, 0.8395, 0.5479], ["Al", 0.9532, 0.631, 0.2817], ["O", 0.4556, 0.3457, 0.2211], ["O", 0.7621, 0.9896, 0.4163], ["O", 0.4138, 0.9206, 0.8942], ["O", 0.1947, 0.81, 0.847], ["O", 0.7168, 0.1445, 0.2507], ["Nb", 0.7262, 0.4937, 0.111], ["O", 0.1651, 0.3457, 0.7605], ["Nb", 0.1239, 0.4618, 0.6644], ["O", 0.9994, 0.9805, 0.9402]]}, "structure_after_r2scan": {"lattice_angstrom": [[11.848, 0.255, -0.164], [0.255, 11.69, 0.232], [-0.164, 0.232, 11.279]], "sites_fractional": [["O", 0.0747, 0.022, 0.6822], ["Nb", 0.2407, 0.3153, 0.9158], ["O", 0.5235, 0.8667, 0.378], ["O", 0.5099, 0.1045, 0.7325], ["Nb", 0.5407, 0.3954, 0.3534], ["O", 0.4441, 0.3668, 0.514], ["O", 0.7752, 0.7543, 0.8718], ["Nb", 0.8003, 0.7566, 0.6975], ["O", 0.6594, 0.4014, 0.0563], ["O", 0.9928, 0.4828, 0.7979], ["Nb", 0.7268, 0.1486, 0.4317], ["O", 0.322, 0.1915, 0.5806], ["O", 0.3212, 0.8276, 0.2977], ["O", 0.1135, 0.6923, 0.2651], ["O", 0.4514, 0.0692, 0.1852], ["Nb", 0.3143, 0.8198, 0.9152], ["Nb", 0.4557, 0.9133, 0.2069], ["Nb", 0.5539, 0.9537, 0.8028], ["O", 0.5603, 0.7852, 0.8888], ["Nb", 0.5261, 0.6399, 0.7846], ["O", 0.5817, 0.3262, 0.6929], ["O", 0.3753, 0.2939, 0.8054], ["O", 0.6396, 0.691, 0.6873], ["Al", 0.1004, 0.9663, 0.5459], ["O", 0.2851, 0.22, 0.292], ["O", 0.8474, 0.3464, 0.2102], ["O", 0.2264, 0.8806, 0.548], ["O", 0.6381, 0.2903, 0.4534], ["O", 0.7952, 0.3637, 0.7785], ["O", 0.9401, 0.6161, 0.4295], ["O", 0.0717, 0.3325, 0.9861], ["O", 0.5911, 0.5393, 0.8784], ["Al", 0.1682, 0.5764, 0.0148], ["O", 0.093, 0.8991, 0.1417], ["O", 0.5955, 0.0676, 0.5099], ["O", 0.0389, 0.2651, 0.2316], ["O", 0.1274, 0.0833, 0.4484], ["O", 0.8528, 0.6192, 0.6548], ["O", 0.9942, 0.4326, 0.5746], ["O", 0.6395, 0.979, 0.9266], ["Nb", 0.9385, 0.9645, 0.0939], ["Nb", 0.6918, 0.7872, 0.0014], ["Al", 0.8824, 0.5324, 0.5342], ["O", 0.8873, 0.7751, 0.2682], ["O", 0.1228, 0.6348, 0.7038], ["O", 0.3232, 0.2533, 0.0466], ["Nb", 0.6212, 0.9123, 0.5138], ["O", 0.2287, 0.486, 0.5398], ["Nb", 0.3627, 0.8467, 0.4816], ["Nb", 0.7265, 0.3317, 0.634], ["O", 0.5727, 0.8529, 0.1299], ["O", 0.7803, 0.1872, 0.5981], ["O", 0.9251, 0.5407, 0.1936], ["O", 0.7613, 0.4515, 0.5315], ["O", 0.9617, 0.2083, 0.8175], ["O", 0.3575, 0.0147, 0.4094], ["O", 0.34, 0.8812, 0.0824], ["Nb", 0.8935, 0.1895, 0.2459], ["Al", 0.388, 0.211, 0.1821], ["O", 0.1344, 0.4894, 0.1419], ["O", 0.3639, 0.6907, 0.4957], ["O", 0.3702, 0.6925, 0.8466], ["Al", 0.067, 0.7308, 0.8093], ["O", 0.6712, 0.9117, 0.6884], ["O", 0.6583, 0.4746, 0.2834], ["O", 0.9442, 0.8033, 0.7412], ["O", 0.8882, 0.1617, 0.4132], ["Nb", 0.4454, 0.2456, 0.6769], ["O", 0.9191, 0.999, 0.2677], ["O", 0.8124, 0.8845, 0.0651], ["O", 0.7102, 0.6473, 0.0825], ["O", 0.8795, 0.4311, 0.0119], ["O", 0.0603, 0.6545, 0.9427], ["O", 0.4445, 0.5438, 0.6686], ["Nb", 0.9329, 0.3665, 0.8723], ["O", 0.4765, 0.8756, 0.598], ["Nb", 0.2047, 0.7876, 0.1856], ["O", 0.9943, 0.8869, 0.4823], ["Nb", 0.3771, 0.5228, 0.5232], ["O", 0.1859, 0.1466, 0.8852], ["O", 0.9036, 0.1245, 0.0873], ["O", 0.2469, 0.4686, 0.9427], ["O", 0.4461, 0.5279, 0.3673], ["O", 0.2524, 0.6919, 0.0624], ["Nb", 0.268, 0.1409, 0.4331], ["Nb", 0.0094, 0.4026, 0.1373], ["Nb", 0.0598, 0.0828, 0.8282], ["Nb", 0.8722, 0.8787, 0.3834], ["O", 0.7692, 0.8151, 0.5201], ["Al", 0.9719, 0.6445, 0.2873], ["O", 0.484, 0.3077, 0.2392], ["O", 0.7349, 0.9803, 0.3897], ["O", 0.3926, 0.9348, 0.8398], ["O", 0.1716, 0.8368, 0.8497], ["O", 0.7278, 0.1789, 0.2676], ["Nb", 0.7445, 0.4805, 0.1395], ["O", 0.1704, 0.3541, 0.7516], ["Nb", 0.1126, 0.4826, 0.6641], ["O", 0.994, 0.98, 0.9375]]}, "run_times": ["r²SCAN and HSE06 on the channel's crystal in our DFT code (4 atoms): 11 s on 16 vCPUs (Intel Xeon).", "melt and quench of the insulator on the channel with PET-MAD, 10 runs (276 atoms): 910 to 1,704 s each on 16 vCPUs (AMD EPYC, Intel Xeon).", "r²SCAN relaxation of the stack in our DFT code, 10 runs (366 atoms): 404 to 1,589 s each on 16 vCPUs (AMD EPYC, Intel Xeon).", "melt, quench and vibrations of the glass with PET-MAD, on its energy's gradient, 6 runs (99 atoms): 1,696 to 2,313 s each on 4 vCPUs (Intel Xeon).", "r²SCAN relaxation of the glass in our DFT code, 6 runs (99 atoms): 144 to 1,518 s each on 16 vCPUs (AMD EPYC, Intel Xeon).", "levels of the glass in our DFT code, once with HSE06 and twice with dielectric-dependent PBE0, 6 runs (99 atoms): 218 to 485 s each on 16 vCPUs (AMD EPYC, Intel Xeon)."]}